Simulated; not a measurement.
{"formula": "Ba3Cu2HgO6", "space_group": "P4/mmm", "property": "magnetic ground state among collinear orders", "method": {"name": "r²SCAN+U (U = 3 eV on Cu)", "program": "dft", "known_error": "It can choose the wrong order, or give one to a crystal that really has none, and on three antiferromagnets of divalent Cu in our tests, r²SCAN with a U made the strongest coupling 1.3 to 1.9 times the measured one. Its competing phases and elements may have used any of our builds. Put on one zero, their energies agreed within 0.13 meV per atom in nine of ten, but about one magnetic run in fifty ended in another state."}, "notes": ["The moments are spins alone, and a site's is that within a sphere whose radius is about 0.4 of its atom's shortest bond.", "The values with spin–orbit coupling rest on a further run, with no atom moved and the spins started along c. All the others leave it out.", "In our tests on ten oxides and oxychlorides of divalent Cu, the gap in r²SCAN with a U missed measured ones by 0.4 eV on average, and was from 1.0 too narrow to 0.4 too wide."], "caution": "Some of these results are doubtful; see the notes after them.", "structure": {"cell": {"a": 3.94, "c": 13.32}, "sites": [["Ba", "1a", 0, 0, 0], ["Ba", "2g", 0, 0, 0.2832], ["Cu", "2h", 0.5, 0.5, 0.146], ["Hg", "1d", 0.5, 0.5, 0.5], ["O", "2h", 0.5, 0.5, 0.3518], ["O", "4i", 0, 0.5, 0.1447]], "relaxed_in": "r²SCAN+U (U = 3 eV on Cu)", "starting_structure": "a calculated one from the Alexandria database"}, "values": {"magnetic_order": "antiferromagnetic", "kind_of_order_is_decided_in_this_method": true, "net_moment_μB_per_formula_unit": 0.0, "site_moments_μB": {"Cu": [0.55, -0.55]}, "with_spin_orbit": {"sizes_of_spin_moments_μB": {"Cu": 0.55}}, "without_it_on_the_same_k_points": {"sizes_of_spin_moments_μB": {"Cu": 0.55}}, "list_of_orders": [{"order": "the ground state's order (spins opposed in all of the Cu–Cu pairs at 3.87 Å, all at 3.93 Å and all at 9.49 Å)", "energy_meV_per_magnetic_atom": -135}, {"order": "spins opposed in all of the Cu–Cu pairs at 3.87 Å, all at 3.93 Å and none at 9.49 Å", "energy_meV_per_magnetic_atom": -135}, {"order": "spins opposed in none of the Cu–Cu pairs at 3.87 Å, all at 3.93 Å and all at 9.49 Å", "energy_meV_per_magnetic_atom": -134}, {"order": "spins opposed in none of the Cu–Cu pairs at 3.87 Å, all at 3.93 Å and none at 9.49 Å", "energy_meV_per_magnetic_atom": -134}, {"order": "parallel spins (0.2 μB on Cu)", "energy_meV_per_magnetic_atom": 0}]}, "ground_state": {"method": "r²SCAN+U", "program": "dft", "energy_above_hull_meV_per_atom": 20}, "notes_on_the_results": {"notes": ["By their coarse meshes of k-points, the list's energies can be several meV off.", "Spins are opposed in all of the Cu–Cu pairs at 3.89 Å and in all at 3.94 Å. The spins form (112) layers 1.1 to 1.5 Å apart, two up and two down. The pairs that O bridges at over 140° are Cu–O–Cu at 3.94 Å (179°), all opposed.", "This is the lowest state found from 14 collinear starts. The list's distances and energies, per Cu, are from rougher runs with fewer k-points, on the structure relaxed from parallel spins. With the two compared states relaxed and with the full k-points, this state lies 144 meV per Cu below parallel spins. In the list, the state at 0 is a metal.", "The electrons with a U may settle in several states, and this is the lowest that a search found in this cell."]}}